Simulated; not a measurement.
{"material": "MgS₀.₈₇₅Se₀.₁₂₅/Al₀.₂₅Ga₀.₇₅As on Al₀.₂₅Ga₀.₇₅As(110)", "family": "junctions between semiconductors of different families", "design": {"substrate": "Al0.25Ga0.75As", "face": "110", "first": "MgS0.875Se0.125", "second": "Al0.25Ga0.75As"}, "junction": "MgS₀.₈₇₅Se₀.₁₂₅/Al₀.₂₅Ga₀.₇₅As on Al₀.₂₅Ga₀.₇₅As(110)", "substrate": "Al0.25Ga0.75As", "face": "110", "method": "VASP. Each layer is strained to the substrate's lattice and relaxed in r²SCAN+rVV10. Its band edges are HSE06's, plus the shift that spin–orbit coupling gives the valence edge in r²SCAN. A superlattice of the two, relaxed in r²SCAN, lines them up. An alloy's conduction edge is the centre of its lowest unfolded valley. Its valence edge comes from the centre of its cell's three top levels, split again by the standard three-band formula, with its parents' calculated splitting under this strain and the cell's own strength of spin–orbit coupling.", "check_against_measurements": {"summary": "Against 14 measured junctions between families, the barrier for holes missed by 0.38 eV on average and by up to 0.75. Ten have germanium or its tin alloy as one side, six of them from one laboratory, and all ten steps came out too large in size. Only two join a III–V to a II–VI, and both came out about 0.2 eV too small. The other two, with silicon and copper chloride, came out 0.6 eV too small, and silicon-rich layers were left out of these rules after that was seen. Ten were measured on (001), where the offset depends on the interface's make-up, and all were calculated on (110). Barriers for electrons missed by 0.34 on average, their changes were no better than predicting none, and the gaps weren't scored.", "properties": {"barrier for holes": {"bar": "missed, with values 0.38 eV off on average against a bar of 0.34, though its error in a change is 0.17 where predicting no change has 0.49", "least_change_taken_as_resolved": "0.65 eV"}}, "failed": {"barrier for electrons": "an error in a change of 0.34 eV, against a bar of 0.17 and 0.33 for predicting no change"}}, "limits": "The atoms are at rest and the interfaces abrupt. Each layer is taken as coherent and uniform, whether or not it could be grown so. This method's gaps are mostly too small, by up to about 0.3 eV in cubic III–V compounds, 0.5 in cubic II–VI ones and 0.9 in ZnO, so it can close a narrow gap that is really open. Real interfaces between families mix and dope each other, which is left out. Against the centre of the top levels in cells of 256 atoms, in r²SCAN without spin–orbit coupling, an alloy's valence edge was mostly within 0.04 eV, but up to 0.12 too low in alloys of very unlike anions, whose highest, partly localised level lay up to 0.18 above it. The small cell also mixes the valleys, so the conduction edge can lie 0.3 eV above the cell's lowest level, and is then uncertain by about 0.1.", "definition": "A barrier is the step in energy that a carrier meets in passing from the first layer into the second, as the mean of the superlattice's two interfaces. For electrons it is the second layer's conduction edge less the first's, and for holes the first layer's valence edge less the second's.", "barriers_eV": {"HSE06": {"electrons": -0.205, "holes": -2.368}, "HSE06 with spin–orbit coupling": {"electrons": -0.205, "holes": -2.414}}, "alignment_as_calculated": "of type I, with both carriers in the second layer, though its smaller barrier is near enough to zero for the method's error to change the type", "first_layer": {"material": "MgS0.875Se0.125", "cell": "one special quasirandom structure of 32 atoms", "unstrained_a_by_Vegards_law_A": 5.683, "mean_strain_in_plane_percent": -0.49, "strain_along_growth_axis_percent": 0.46, "mean_tensile_stress_in_plane_GPa": -0.5, "mean_bond_lengths_A": {"Mg–S": 2.446, "Mg–Se": 2.534}, "band_gap_eV": {"HSE06": 4.298, "HSE06 with spin–orbit coupling": 4.238}, "HSE06_valleys_above_conduction_edge_eV": {"Γ": [0.0], "X": [0.33, 0.34, 0.31], "Δ": [0.53, 0.54, 0.51], "L": [1.73, 1.73, 1.68, 1.68]}, "splitting_of_top_two_valence_bands_from_its_parents_under_this_strain_eV": 0.035, "small_cells_own_highest_level_above_the_valence_edge_eV": 0.018, "structure_before_relaxing": {"cell_A": [[7.997, 0.0, 0.0], [0.0, 11.31, 0.0], [0.0, 0.0, 8.061]], "symbols": ["Mg", "S", "Mg", "S", "Mg", "S", "Mg", "S", "Mg", "S", "Mg", "S", "Mg", "S", "Mg", "S", "Mg", "S", "Mg", "S", "Mg", "Se", "Mg", "S", "Mg", "S", "Mg", "S", "Mg", "S", "Mg", "Se"], "positions_A": [[0.0, 0.0, 1.008], [0.0, 1.414, 3.023], [1.999, 2.828, 3.023], [1.999, 4.241, 1.008], [0.0, 0.0, 5.038], [0.0, 1.414, 7.053], [1.999, 2.828, 7.053], [1.999, 4.241, 5.038], [0.0, 5.655, 1.008], [0.0, 7.069, 3.023], [1.999, 8.482, 3.023], [1.999, 9.896, 1.008], [0.0, 5.655, 5.038], [0.0, 7.069, 7.053], [1.999, 8.482, 7.053], [1.999, 9.896, 5.038], [3.999, 0.0, 1.008], [3.999, 1.414, 3.023], [5.998, 2.828, 3.023], [5.998, 4.241, 1.008], [3.999, 0.0, 5.038], [3.999, 1.414, 7.053], [5.998, 2.828, 7.053], [5.998, 4.241, 5.038], [3.999, 5.655, 1.008], [3.999, 7.069, 3.023], [5.998, 8.482, 3.023], [5.998, 9.896, 1.008], [3.999, 5.655, 5.038], [3.999, 7.069, 7.053], [5.998, 8.482, 7.053], [5.998, 9.896, 5.038]]}, "structure_after_relaxing": {"cell_A": [[7.997, 0.0, 0.0], [0.0, 11.31, 0.0], [0.0, 0.0, 8.074]], "symbols": ["Mg", "S", "Mg", "S", "Mg", "S", "Mg", "S", "Mg", "S", "Mg", "S", "Mg", "S", "Mg", "S", "Mg", "S", "Mg", "S", "Mg", "Se", "Mg", "S", "Mg", "S", "Mg", "S", "Mg", "S", "Mg", "Se"], "positions_A": [[0.001, 0.028, 0.986], [0.008, 1.433, 3.006], [1.999, 2.855, 3.049], [1.991, 4.248, 1.039], [0.058, 0.04, 5.02], [0.011, 1.427, 7.046], [1.941, 2.912, 7.083], [1.993, 4.272, 5.049], [0.004, 5.649, 1.035], [0.013, 7.04, 3.027], [1.995, 8.462, 3.007], [1.983, 9.889, 1.019], [0.0, 5.686, 5.061], [0.014, 7.045, 7.1], [1.999, 8.486, 7.085], [1.984, 9.847, 5.034], [3.995, -0.032, 1.092], [3.992, 1.434, 3.045], [5.999, 2.846, 3.028], [6.009, 4.241, 1.008], [3.941, -0.019, 5.008], [3.988, 1.425, 7.087], [6.055, 2.885, 7.04], [6.005, 4.272, 5.026], [3.997, 5.63, 0.983], [3.986, 7.038, 2.985], [6.002, 8.409, 2.949], [6.011, 9.892, 1.019], [3.999, 5.682, 5.023], [3.985, 7.046, 7.065], [5.998, 8.427, 7.145], [6.014, 9.847, 5.038]]}}, "second_layer": {"material": "Al0.25Ga0.75As", "cell": "one special quasirandom structure of 32 atoms", "unstrained_a_by_Vegards_law_A": 5.655, "mean_strain_in_plane_percent": 0.0, "strain_along_growth_axis_percent": -0.02, "mean_tensile_stress_in_plane_GPa": -0.0, "mean_bond_lengths_A": {"Al–As": 2.448, "Ga–As": 2.449}, "band_gap_eV": {"HSE06": 1.725, "HSE06 with spin–orbit coupling": 1.62}, "HSE06_valleys_above_conduction_edge_eV": {"Γ": [0.0], "L": [0.25, 0.25, 0.26, 0.27], "X": [0.33, 0.34, 0.33], "Δ": [0.34, 0.35, 0.34]}, "splitting_of_top_two_valence_bands_from_its_parents_under_this_strain_eV": 0.0, "small_cells_own_highest_level_above_the_valence_edge_eV": 0.002, "structure_before_relaxing": {"cell_A": [[7.997, 0.0, 0.0], [0.0, 11.31, 0.0], [0.0, 0.0, 7.997]], "symbols": ["Al", "As", "Al", "As", "Ga", "As", "Ga", "As", "Ga", "As", "Al", "As", "Ga", "As", "Ga", "As", "Ga", "As", "Al", "As", "Ga", "As", "Ga", "As", "Ga", "As", "Ga", "As", "Ga", "As", "Ga", "As"], "positions_A": [[0.0, 0.0, 1.0], [0.0, 1.414, 2.999], [1.999, 2.828, 2.999], [1.999, 4.241, 1.0], [0.0, 0.0, 4.998], [0.0, 1.414, 6.998], [1.999, 2.828, 6.998], [1.999, 4.241, 4.998], [0.0, 5.655, 1.0], [0.0, 7.069, 2.999], [1.999, 8.482, 2.999], [1.999, 9.896, 1.0], [0.0, 5.655, 4.998], [0.0, 7.069, 6.998], [1.999, 8.482, 6.998], [1.999, 9.896, 4.998], [3.999, 0.0, 1.0], [3.999, 1.414, 2.999], [5.998, 2.828, 2.999], [5.998, 4.241, 1.0], [3.999, 0.0, 4.998], [3.999, 1.414, 6.998], [5.998, 2.828, 6.998], [5.998, 4.241, 4.998], [3.999, 5.655, 1.0], [3.999, 7.069, 2.999], [5.998, 8.482, 2.999], [5.998, 9.896, 1.0], [3.999, 5.655, 4.998], [3.999, 7.069, 6.998], [5.998, 8.482, 6.998], [5.998, 9.896, 4.998]]}, "structure_after_relaxing": {"cell_A": [[7.997, 0.0, 0.0], [0.0, 11.31, 0.0], [0.0, 0.0, 7.996]], "symbols": ["Al", "As", "Al", "As", "Ga", "As", "Ga", "As", "Ga", "As", "Al", "As", "Ga", "As", "Ga", "As", "Ga", "As", "Al", "As", "Ga", "As", "Ga", "As", "Ga", "As", "Ga", "As", "Ga", "As", "Ga", "As"], "positions_A": [[0.001, -0.0, 1.0], [0.0, 1.414, 2.997], [1.999, 2.825, 3.0], [1.999, 4.241, 1.001], [-0.0, 0.0, 5.0], [-0.001, 1.416, 6.998], [1.999, 2.831, 6.994], [2.0, 4.243, 4.995], [-0.002, 5.656, 0.996], [0.001, 7.069, 2.998], [2.001, 8.482, 2.997], [1.998, 9.895, 0.999], [-0.002, 5.656, 5.0], [-0.0, 7.072, 6.996], [2.001, 8.483, 6.996], [1.999, 9.895, 4.997], [3.999, -0.003, 0.998], [3.999, 1.415, 2.998], [5.999, 2.825, 3.0], [5.998, 4.24, 1.0], [3.999, -0.001, 4.999], [4.0, 1.416, 6.996], [5.998, 2.831, 6.994], [5.997, 4.241, 4.996], [4.0, 5.656, 0.996], [3.997, 7.067, 2.999], [5.996, 8.479, 2.998], [6.0, 9.895, 0.998], [4.0, 5.656, 5.0], [3.998, 7.07, 6.995], [5.996, 8.481, 6.997], [5.998, 9.895, 4.998]]}}, "superlattice_before_relaxing": {"cell_A": [[7.997, 0.0, 0.0], [0.0, 11.31, 0.0], [0.0, 0.0, 32.14]], "symbols": ["Mg", "S", "Mg", "S", "Mg", "S", "Mg", "S", "Mg", "S", "Mg", "S", "Mg", "S", "Mg", "S", "Mg", "S", "Mg", "S", "Mg", "Se", "Mg", "S", "Mg", "S", "Mg", "S", "Mg", "S", "Mg", "Se", "Mg", "S", "Mg", "S", "Mg", "S", "Mg", "S", "Mg", "S", "Mg", "S", "Mg", "S", "Mg", "S", "Mg", "S", "Mg", "S", "Mg", "Se", "Mg", "S", "Mg", "S", "Mg", "S", "Mg", "S", "Mg", "Se", "Al", "As", "Al", "As", "Ga", "As", "Ga", "As", "Ga", "As", "Al", "As", "Ga", "As", "Ga", "As", "Ga", "As", "Al", "As", "Ga", "As", "Ga", "As", "Ga", "As", "Ga", "As", "Ga", "As", "Ga", "As", "Al", "As", "Al", "As", "Ga", "As", "Ga", "As", "Ga", "As", "Al", "As", "Ga", "As", "Ga", "As", "Ga", "As", "Al", "As", "Ga", "As", "Ga", "As", "Ga", "As", "Ga", "As", "Ga", "As", "Ga", "As"], "positions_A": [[0.001, 0.028, 0.986], [0.008, 1.433, 3.006], [1.999, 2.855, 3.049], [1.991, 4.248, 1.039], [0.058, 0.04, 5.02], [0.011, 1.427, 7.046], [1.941, 2.912, 7.083], [1.993, 4.272, 5.049], [0.004, 5.649, 1.035], [0.013, 7.04, 3.027], [1.995, 8.462, 3.007], [1.983, 9.889, 1.019], [0.0, 5.686, 5.061], [0.014, 7.045, 7.1], [1.999, 8.486, 7.085], [1.984, 9.847, 5.034], [3.995, 11.278, 1.092], [3.992, 1.434, 3.045], [5.999, 2.846, 3.028], [6.009, 4.241, 1.008], [3.941, 11.291, 5.008], [3.988, 1.425, 7.087], [6.055, 2.885, 7.04], [6.005, 4.272, 5.026], [3.997, 5.63, 0.983], [3.986, 7.038, 2.985], [6.002, 8.409, 2.949], [6.011, 9.892, 1.019], [3.999, 5.682, 5.023], [3.985, 7.046, 7.065], [5.998, 8.427, 7.145], [6.014, 9.847, 5.038], [0.001, 0.028, 9.061], [0.008, 1.433, 11.08], [1.999, 2.855, 11.123], [1.991, 4.248, 9.113], [0.058, 0.04, 13.094], [0.011, 1.427, 15.12], [1.941, 2.912, 15.157], [1.993, 4.272, 13.123], [0.004, 5.649, 9.109], [0.013, 7.04, 11.101], [1.995, 8.462, 11.081], [1.983, 9.889, 9.094], [0.0, 5.686, 13.135], [0.014, 7.045, 15.175], [1.999, 8.486, 15.159], [1.984, 9.847, 13.108], [3.995, 11.278, 9.166], [3.992, 1.434, 11.119], [5.999, 2.846, 11.102], [6.009, 4.241, 9.082], [3.941, 11.291, 13.082], [3.988, 1.425, 15.161], [6.055, 2.885, 15.114], [6.005, 4.272, 13.1], [3.997, 5.63, 9.057], [3.986, 7.038, 11.059], [6.002, 8.409, 11.023], [6.011, 9.892, 9.093], [3.999, 5.682, 13.097], [3.985, 7.046, 15.139], [5.998, 8.427, 15.219], [6.014, 9.847, 13.112], [0.001, 11.31, 17.148], [0.0, 1.414, 19.146], [1.999, 2.825, 19.148], [1.999, 4.241, 17.149], [7.997, 0.0, 21.148], [7.996, 1.416, 23.146], [1.999, 2.831, 23.143], [2.0, 4.243, 21.144], [7.996, 5.656, 17.145], [0.001, 7.069, 19.147], [2.001, 8.482, 19.145], [1.998, 9.895, 17.148], [7.996, 5.656, 21.148], [7.997, 7.072, 23.144], [2.001, 8.483, 23.144], [1.999, 9.895, 21.145], [3.999, 11.307, 17.146], [3.999, 1.415, 19.147], [5.999, 2.825, 19.148], [5.998, 4.24, 17.148], [3.999, 11.309, 21.147], [4.0, 1.416, 23.145], [5.998, 2.831, 23.143], [5.997, 4.241, 21.145], [4.0, 5.656, 17.145], [3.997, 7.067, 19.148], [5.996, 8.479, 19.146], [6.0, 9.895, 17.147], [4.0, 5.656, 21.149], [3.998, 7.07, 23.143], [5.996, 8.481, 23.145], [5.998, 9.895, 21.147], [0.001, 11.31, 25.144], [0.0, 1.414, 27.141], [1.999, 2.825, 27.144], [1.999, 4.241, 25.145], [7.997, 0.0, 29.144], [7.996, 1.416, 31.142], [1.999, 2.831, 31.138], [2.0, 4.243, 29.139], [7.996, 5.656, 25.14], [0.001, 7.069, 27.142], [2.001, 8.482, 27.141], [1.998, 9.895, 25.143], [7.996, 5.656, 29.144], [7.997, 7.072, 31.14], [2.001, 8.483, 31.14], [1.999, 9.895, 29.141], [3.999, 11.307, 25.142], [3.999, 1.415, 27.142], [5.999, 2.825, 27.144], [5.998, 4.24, 25.144], [3.999, 11.309, 29.143], [4.0, 1.416, 31.14], [5.998, 2.831, 31.138], [5.997, 4.241, 29.14], [4.0, 5.656, 25.14], [3.997, 7.067, 27.143], [5.996, 8.479, 27.142], [6.0, 9.895, 25.142], [4.0, 5.656, 29.144], [3.998, 7.07, 31.139], [5.996, 8.481, 31.141], [5.998, 9.895, 29.142]]}, "superlattice_after_relaxing": {"cell_A": [[7.997, 0.0, 0.0], [0.0, 11.31, 0.0], [0.0, 0.0, 32.14]], "symbols": ["Mg", "S", "Mg", "S", "Mg", "S", "Mg", "S", "Mg", "S", "Mg", "S", "Mg", "S", "Mg", "S", "Mg", "S", "Mg", "S", "Mg", "Se", "Mg", "S", "Mg", "S", "Mg", "S", "Mg", "S", "Mg", "Se", "Mg", "S", "Mg", "S", "Mg", "S", "Mg", "S", "Mg", "S", "Mg", "S", "Mg", "S", "Mg", "S", "Mg", "S", "Mg", "S", "Mg", "Se", "Mg", "S", "Mg", "S", "Mg", "S", "Mg", "S", "Mg", "Se", "Al", "As", "Al", "As", "Ga", "As", "Ga", "As", "Ga", "As", "Al", "As", "Ga", "As", "Ga", "As", "Ga", "As", "Al", "As", "Ga", "As", "Ga", "As", "Ga", "As", "Ga", "As", "Ga", "As", "Ga", "As", "Al", "As", "Al", "As", "Ga", "As", "Ga", "As", "Ga", "As", "Al", "As", "Ga", "As", "Ga", "As", "Ga", "As", "Al", "As", "Ga", "As", "Ga", "As", "Ga", "As", "Ga", "As", "Ga", "As", "Ga", "As"], "positions_A": [[0.003, -0.108, 1.06], [0.012, 1.291, 3.062], [1.998, 2.7, 3.01], [2.001, 4.111, 0.983], [0.06, -0.095, 5.071], [0.008, 1.28, 7.088], [1.941, 2.758, 7.047], [1.99, 4.116, 5.011], [0.003, 5.526, 1.019], [0.014, 6.893, 3.027], [1.996, 8.31, 3.005], [1.999, 9.77, 1.008], [-0.001, 5.532, 5.051], [0.014, 6.904, 7.075], [2.001, 8.338, 7.049], [1.985, 9.715, 5.012], [3.997, 11.2, 1.035], [3.989, 1.294, 3.026], [6.0, 2.678, 3.027], [5.997, 4.109, 1.003], [3.94, 11.158, 4.984], [3.992, 1.278, 7.071], [6.057, 2.745, 7.045], [6.008, 4.114, 5.014], [3.996, 5.532, 1.03], [3.984, 6.893, 3.047], [6.0, 8.253, 2.915], [5.999, 9.775, 0.975], [4.0, 5.511, 5.067], [3.986, 6.903, 7.08], [5.998, 8.287, 7.097], [6.015, 9.714, 4.99], [0.003, -0.142, 9.091], [0.008, 1.278, 11.103], [1.995, 2.699, 11.059], [1.991, 4.109, 9.073], [0.059, -0.111, 13.115], [0.007, 1.301, 15.166], [1.945, 2.818, 15.11], [1.986, 4.118, 13.06], [0.007, 5.515, 9.087], [0.013, 6.898, 11.097], [1.994, 8.316, 11.061], [1.987, 9.729, 9.071], [-0.001, 5.531, 13.118], [0.014, 6.933, 15.165], [2.004, 8.385, 15.113], [1.987, 9.72, 13.064], [3.997, 11.114, 9.139], [3.991, 1.286, 11.091], [6.002, 2.686, 11.063], [6.008, 4.111, 9.073], [3.941, 11.156, 13.052], [3.991, 1.317, 15.143], [6.052, 2.801, 15.093], [6.01, 4.119, 13.054], [3.992, 5.498, 9.083], [3.985, 6.893, 11.098], [6.002, 8.262, 11.007], [6.012, 9.731, 9.068], [3.998, 5.504, 13.119], [3.982, 6.921, 15.154], [5.991, 8.321, 15.196], [6.01, 9.716, 13.079], [0.002, 11.403, 17.161], [-0.001, 1.57, 19.121], [1.994, 2.986, 19.165], [1.992, 4.354, 17.159], [7.997, 0.155, 21.134], [7.997, 1.567, 23.142], [1.998, 2.984, 23.167], [2.002, 4.39, 21.167], [7.998, 5.734, 17.23], [0.0, 7.238, 19.158], [1.993, 8.656, 19.155], [1.979, 9.99, 17.131], [7.996, 5.801, 21.148], [7.997, 7.222, 23.145], [2.0, 8.636, 23.163], [2.0, 10.048, 21.166], [3.997, 11.33, 17.267], [3.999, 1.576, 19.156], [6.002, 2.99, 19.154], [6.004, 4.354, 17.14], [3.998, 11.466, 21.159], [3.999, 1.57, 23.155], [5.998, 2.984, 23.164], [5.995, 4.388, 21.163], [3.996, 5.722, 17.217], [3.997, 7.242, 19.139], [6.003, 8.657, 19.171], [6.016, 9.993, 17.147], [4.0, 5.809, 21.136], [3.998, 7.221, 23.14], [5.997, 8.633, 23.167], [5.997, 10.052, 21.178], [0.001, 11.466, 25.143], [0.001, 1.571, 27.138], [1.999, 2.982, 27.167], [1.999, 4.395, 25.166], [7.998, 0.174, 29.152], [7.996, 1.505, 31.184], [1.999, 2.882, 31.08], [1.999, 4.405, 29.166], [7.996, 5.808, 25.141], [0.004, 7.222, 27.139], [2.001, 8.638, 27.166], [1.996, 10.048, 25.165], [7.997, 5.83, 29.152], [7.995, 7.172, 31.174], [1.999, 8.548, 31.093], [2.0, 10.06, 29.168], [3.999, 11.457, 25.146], [3.998, 1.571, 27.139], [5.998, 2.981, 27.17], [5.999, 4.392, 25.166], [3.998, 11.484, 29.148], [4.0, 1.509, 31.173], [5.999, 2.887, 31.093], [5.998, 4.405, 29.171], [4.0, 5.808, 25.139], [3.996, 7.219, 27.141], [5.997, 8.629, 27.159], [6.002, 10.049, 25.162], [4.0, 5.828, 29.155], [4.002, 7.173, 31.178], [5.999, 8.553, 31.067], [5.998, 10.065, 29.151]]}, "run_times": ["r²SCAN+rVV10 relaxation of a strained layer in VASP, 2 runs (32 atoms): 526 to 3,957 s each on 16 vCPUs (AMD EPYC).", "r²SCAN and HSE06 levels of a strained layer in VASP, 2 runs (32 atoms): 972 to 1,177 s each on 16 vCPUs (AMD EPYC).", "r²SCAN levels of a strained layer, without and with spin–orbit coupling, in VASP, 2 runs (32 atoms): 442 to 686 s each on 16 vCPUs (AMD EPYC).", "r²SCAN relaxation of the superlattice in VASP (128 atoms): 4,890 s on 60 vCPUs (AMD EPYC)."]}